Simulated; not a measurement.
{"formula": "SrPt3Sn2", "space_group": "P6/mmm", "property": "optical response and colour of a metal", "method": {"name": "r²SCAN", "program": "dft", "known_error": "In our tests on 21 metals, its reflectance near 633 nm missed the measured one by 4 percentage points in the median, but by 19 to 28 in copper, TiN and AuAl₂, and in an earlier test by 38 in VN."}, "notes": ["The spectrum is that of independent particles, without local fields or spin–orbit coupling. The free electrons' damping isn't calculated, but taken as 0.1 eV. The transitions between bands are smeared by 0.1 eV, and their lifetimes, which would smooth peaks and dips, are left out.", "A reflectance is a flat surface's at normal incidence, and the colour is that of its mirror reflection in daylight. They and ε are means over polarisations. The film is free-standing and has that mean ε, and the sunlight is AM1.5G. The sphere is far smaller than the wavelength, and a value for a range is a mean over photon energy.", "The lowest plasmon is taken as the first energy at which ε₁ rises through zero with an ε₂ under 2, or under 5 if that zero is sharp. The strongest peak of energy loss can lie far higher. Over 8 eV ε₁ often grazes zero, so the plasmon can be many eV wide, and another zero could have counted. Its energy hasn't been tested against measurement."], "values": {"unscreened_plasma_energy_of_free_electrons_eV": 5.47, "least_unscreened_plasma_energy_over_polarisations_eV": 3.9, "polarisation_of_plasmon_and_onset": "along c", "lowest_plasmon_eV": 13.44, "interband_onset_eV": null, "reflectance_percent": {"450 nm": 44, "550 nm": 49, "633 nm": 60, "650 nm": 60}, "permittivity_at_633_nm": {"ε1": -7.2, "ε2": 13}, "interband_ε2": {"0.5 eV": 35, "0.75 eV": 39, "1 eV": 25, "1.25 eV": 25, "1.5 eV": 15, "2 eV": 12, "3 eV": 6.8, "5 eV": 6.9}, "plasmonic_quality_−ε1/ε2_at_633_nm": 0.55, "colour_CIELAB": {"L*": 77, "a*": 6, "b*": 8, "C*": 10}, "sunlight_absorbed_by_an_opaque_piece_percent": 40, "daylight_through_a_10_nm_film_percent": 40, "width_of_hyperbolic_range_eV": 0.0, "absorption_of_a_small_sphere_in_water_um2_per_um3": {"400 to 700 nm": 24, "700 to 1350 nm": 6.3}, "mean_interband_ε2_from_800_to_2500_nm": 28}, "structure": {"cell": {"a": 5.927, "c": 4.199}, "sites": [["Sr", "1a", 0, 0, 0], ["Pt", "3g", 0.5, 0, 0.5], ["Sn", "2c", "1/3", "2/3", 0]], "relaxed_in": "r²SCAN", "starting_structure": "a calculated one from the Alexandria database"}, "ground_state": {"method": "r²SCAN", "program": "dft", "energy_above_hull_meV_per_atom": 125, "magnetic_order": "none"}, "notes_on_the_results": {"notes": ["The free electrons' plasma energy is 5.47 eV (3.9 across c and 7.7 along c). The plasmon is given for light polarised along c, where the crystal conducts best. That polarisation's ε₁ first rises through zero at 4.33 eV, but with an ε₂ of 5.9 that is too damped to count as a plasmon. The lowest zero that is sharp, or has little loss, is the plasmon at 13.44 eV.", "Up to 8 eV, the mean ε₂ of the transitions between bands has a local peak of 7.8 at 5.6 eV. For light polarised along c, the ε₂ of the transitions between bands is already over 1 at 0.3 eV, the lowest energy that is looked at, so no onset is given. A clear window, in which it stays under 1 just above the plasmon, is looked for only where the plasmon lies under 5 eV.", "At 633 nm, by axis, ε is −3.1 + 14i across c and −15 + 12i along c. Depending on the polarisation, it reflects 53% across c and 76% along c, a contrast of 23 points.", "The absorption of a small sphere of it in water has no strong, clear peak between 0.5 and 5 eV, but rises to 49 μm² per μm³ by 5 eV. The sphere's plasmon needs ε₁ near −3.5 and a small ε₂.", "From 2.30 eV to 4.33 eV, ε₁ is negative for one polarisation and positive for another, and that is the widest of several such stretches. But to count as hyperbolic it has to be larger in size than ε₂ in both, and no such range is 0.05 eV wide. Within that stretch it comes nearest at 3.44 eV, where ε is 2.6 + 6.8i across c and −2.6 + 6.8i along c."]}, "run_times": {"this_property": ["r²SCAN single point with independent-particle optics (6 atoms, 704 k-points, 105 bands, k·p interpolation between the k-points): 1.7 min on 4 vCPUs (Intel Xeon)."]}}